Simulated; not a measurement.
{"formula": "MnCr2O4", "space_group": "Fd-3m", "property": "magnetocrystalline anisotropy and orbital moments", "method": {"name": "r²SCAN with spin–orbit coupling, by second variation with a local stand-in for r²SCAN's exchange–correlation kernel in the spins' response", "program": "dft", "known_error": "We haven't tested its orbital moments against measurements."}, "notes": ["In the calculated order, spins are parallel out to 2.99 Å, and opposed in all of the Cr–Mn pairs at 3.50 Å and in none of the Mn–Mn pairs at 3.66 Å. The real crystal's pattern can be another.", "The crystal and its order are cubic, so to second order in the coupling no direction is favoured. The fourth-order constant that is left isn't calculated.", "Orbital moments are means over a site's atoms, within atomic spheres, in second variation, and positive where parallel to the atom's spin.", "The finest k-mesh has 64 points, with 91 empty bands and a smearing of 0.05 eV.", "The remaining notes are on the crystal's structure and ground state.", "In our tests on oxides, the gap in r²SCAN with a U missed measured ones by 0.5 eV on average, and was about as often too wide as too narrow.", "r²SCAN+U can choose the wrong magnetic order, or give one to a crystal that really has none."], "caution": "The crystal's structure or ground state is in some doubt; see the notes after the results.", "values": {"anisotropy_constant_MJ_per_m3": null, "spin_magnetisation_T": 0.15, "orbital_moments_μB": {"spins along a": {"Cr": -0.025}}}, "measured": ["Measured: saturation moment per atom 0.166 μB (spinel, 0 K).", "Measured: saturation moment per atom 0.1714 μB (net low-temperature moment based on neutron diffraction).", "Measured: saturation moment per atom 0.171 μB (spinel, 4 K)."], "structure": {"origin_choice": 2, "cell": {"a": 8.45}, "sites": [["Mn", "8a", 0.125, 0.125, 0.125], ["Cr", "16d", 0.5, 0.5, 0.5], ["O", "32e", 0.2641, 0.2641, 0.2641]], "relaxed_in": "r²SCAN+U (U = 1.7 eV on Mn and 1 eV on Cr)", "starting_structure": "a measured one from the Crystallography Open Database"}, "ground_state": {"method": "r²SCAN+U", "program": "dft", "energy_above_hull_meV_per_atom": 0, "magnetic_order": "ferrimagnetic"}, "notes_on_the_results": {"notes": ["Spin–orbit coupling is added to the collinear state by second variation. In r²SCAN the spin moments within atomic spheres are Mn −3.96, Cr 2.41 μB. This calculation leaves out the U, so its moments and gap differ from the ground state's. Without spin–orbit coupling, and on a rough k-mesh, the gap is about 2.2 eV.", "The remaining notes are on the crystal's structure and ground state.", "The lowest calculated mixture of competing phases rests on the fitted energy of Cr, with which that metal's compounds are usually off by 0.1 eV for each of its atoms, and seldom by over 0.3. Alloys and other metal-rich compounds of Cr are left out in r²SCAN+U, and one of them might lower the mixture."]}, "run_times": {"this_property": ["r²SCAN single point with force-theorem magnetic anisotropy (14 atoms, 4×4×4 k-mesh, spin-polarised): 12 s on 4 vCPUs (AMD EPYC)."]}}